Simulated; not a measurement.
{"defect": "a dangling bond on N, backed by three Ga", "passivant": "O in place of the N", "place": "1.1 Å into the Al₀.₂₅Ga₀.₇₅N from interface 2, the N face, (000-1), of Al₀.₂₅Ga₀.₇₅N under SiO₂", "stack": "SiO₂ on the polar faces of Al₀.₂₅Ga₀.₇₅N", "series": ["one dangling bond's passivants (at H176, a dangling bond on N, backed by three Ga) in a stack of SiO₂ on the polar faces of Al₀.₂₅Ga₀.₇₅N, by the passivant", "O in place of the N on the dangling bonds in a stack of SiO₂ on the polar faces of Al₀.₂₅Ga₀.₇₅N"], "model": "The clean cell has 266 atoms and is 11.5 × 11.5 Å in the plane. It repeats 12 Å of Al₀.₂₅Ga₀.₇₅N and 13 Å of amorphous SiO₂, with no vacuum. In the plane the Al₀.₂₅Ga₀.₇₅N has r²SCAN's lattice constant of GaN (a = 3.184 Å). About a quarter of each plane's cations are Al, at random, but its band edges are an ordered alloy's. The film is one small, fully bonded network of about 2.3 g/cm³, which stands in for the glass. Interface 1 has nine Ga–O and three Al–O bonds to the film. Interface 2 has seven N–Si and four N–Ga bonds to the film, with four Ga atoms in the film beside it. Both faces' bonding was chosen by counting electrons, to fill every bond and to offset the crystal's polarisation. The cell has one threefold Al atom and three threefold O atoms. The cell began with the bonds of a model of SiO₂ on the polar faces of GaN. That is one of 48 networks that were annealed by switching bonds under a model of springs, with six H atoms on chosen sorts of site. The learned potential PET-MAD relaxed the lowest, and r²SCAN chose among eight for a low energy, a clean gap, a small field in the channel and a usual density. The cell was aged until 47 anneals and pushes with PET-MAD proposed nothing that r²SCAN put 0.01 eV lower. r²SCAN then relaxed its atoms and its period. A real interface has many local structures, and this is only one.", "method": "Plane-wave PAW DFT in our DFT code, with waves that fade out about a cutoff of 510 eV and end at 561, the one k-point (¼, ¼, ¼) and 0.01 eV of Gaussian smearing. The meta-GGA r²SCAN and the screened hybrid HSE06 each relaxed all the atoms, at a fixed lattice. The learned potential PET-MAD, which knows no charge, relaxed 12 starts of the bare defect and 17 with the passivant, and proposed their forms. Rough neutral single points, and then the relaxed states' orbitals, suggested which charges could be stable with the Fermi level between about -0.9 and 5.3 eV on HSE06's scale below. No charge past ±4 was tried, nor past ±2 in a cell that differs from the clean one only by an O atom or an added H. r²SCAN relaxed the likeliest forms, and any that were built by rule, with the charge +1, 0 or −1 when bare and +2, +1 or 0 with the passivant. HSE06 relaxed the lowest of them, and further starts. Each charge's lowest state was then solved again with a free spin and a search for lower electronic states. A charge counts only if it stays at the defect, and its periodic images are removed by this study's own solution of Komsa and Pasquarello's model for layered dielectrics. The single points are only of the charges that HSE06 holds. So small a cell can't show a shallow level. A layer's band edges are calculated apart, in the same functional on a k-mesh, and lined up by the potential at its inner atoms. They are the bulk material's, and lack a thin layer's confinement, though a monolayer's are those of the lone sheet. A crystal's have r²SCAN's shift from spin–orbit coupling, which nothing else has, and a glass's lie in the tails of its bands. No energy has vibrations or temperature.", "known_errors": "Against 10 measured activation energies of H₂'s reaction with dangling bonds and of the H's loss, with zero-point terms, HSE06 was 0.35 eV off on average (16% of their size). That missed our marks, but beat predicting no change between like cases. The others' mean misses were: HISS 0.36 eV (17%), r²SCAN 0.39 eV (18%). At the Si and Ge of a channel, its barriers counted from H₂ in the gas were on average 0.33 eV too low (21%), and its energies to free an H atom 0.48 eV too high (18%). Some of the measured barriers count from H₂ dissolved in the oxide, which could move that first error by 0.1 eV (6%) either way. Those are all in Si, SiGe, SiC or SiO₂, and no other material's, passivant's or step's energy was checked. r²SCAN's anharmonic X–H stretches were on average 2.6% from 12 measured ones, some of them on free surfaces. That failed our check, as it did no better between like cases than predicting no change. Against 10 measured levels of dangling bonds at Si and SiC under SiO₂, HSE06 was 0.58 eV off on average (28% of the gap). That failed our check, as it did no better between like cases than predicting no change. On Si its +1/0 levels were on average 0.31 eV too low (28%), and its 0/−1 levels 0.13 eV too high (12%). On SiC those of a C adatom over a second-layer C, which may not be the measured centre, were 2.01 eV too high (62%). On the hollow site, which was tried afterwards, its +1/0 level was 0.43 eV too low (13%), and its 0/−1 level 0.92 eV too high (28%). Against 46 measured levels of main-group defects in bulk crystals, placed in the middle of such stacks' channels, HSE06 gave a value for 43, and was 0.13 eV off on average (7% of the gap). That missed our marks, but beat predicting no change between like cases. Against 24 measured levels of transition metals placed likewise, HSE06 was 0.18 eV off on average (13% of the gap). That passed our check. Against 9 measured levels in insulators, which are less surely assigned, HSE06 gave a value for 7, and was 0.54 eV off on average (8% of the insulator's calculated gap), mostly too low. That missed our marks, but beat predicting no change between like cases. Against 36 measured valence offsets at insulators, HSE06 was 0.73 eV off on average (36% of their size), mostly too low. That missed our marks, but beat predicting no change between like cases. HSE06's isotropic hyperfine couplings were a median of 22% from 9 measured ones. That missed our marks, but beat predicting no change between like cases. This stack's HSE06 barrier for holes from Al₀.₂₅Ga₀.₇₅N into amorphous SiO₂, at its (0001) face, is 2.27 eV (70%) under one laboratory's measurement. A 4×4 k-mesh moved r²SCAN's formation energies of seven defects by up to 0.03 eV (about 1%) in a stack on Si that is 12 Å wide, and a Si vacancy's by 0.18 eV (about 5%) in one of 11 Å. The search for forms had one round unless the method says two, and it can miss a lower one, above all in a glass. After one round, a harder search put some charge over 0.1 eV lower in r²SCAN in 18 of 70 random defects, by 0.55 eV on average (19% of those formation energies) and up to 1.3. After two, a third round did so in 8 of 50 others, by 0.47 eV on average (23% of those formation energies) and up to 1.0. A state with fewer than two unpaired electrons had our DFT code's light search for lower electronic states, and its standard one lowered none of 180 such states. In 139 defects, VASP's r²SCAN levels on the same structures differed by 0.02 eV on average (0.8% of the first layer's HSE06 gap). In 73 cases drawn at random, a wider search from another seed found a passivated form over 0.1 eV lower in r²SCAN for 21, by up to 3.44 eV (74% of its binding energy). In 69 cases, VASP's r²SCAN binding energy on the same structures differed by 0.03 eV on average (0.5%).", "notes": ["Where a charge has rebonded, that goes into its binding and reaction energies too.", "Bare: In HSE06's charge +1 every held start rebonded, so that the defect left the site at which it was made, or spread into the glass. A level to a charge that stayed includes that rearrangement, which needn't be undone when the carrier returns.", "Bare: In charge +1 the atoms ended in different forms in HSE06 and r²SCAN, so part of their difference is one of structure.", "With the passivant: None of the other charges that were tried gave HSE06 a deep level in that range. This cell can't show a shallow level."], "conventions": "Edges, levels and orbitals count from each functional's own valence edge of Al₀.₂₅Ga₀.₇₅N, where that layer comes nearest to the bare defect. A built-in field makes that edge vary with depth, which moves any energy that changes the charge. A binding energy is what it takes to remove the passivant, and a reaction energy is negative where passivation gives energy off. An energy at an edge or at mid-gap has the Fermi level there in Al₀.₂₅Ga₀.₇₅N, and each defect in its lowest held charge. Atoms keep their numbers in the clean stack, added ones follow those, and z runs across the layers. Each near atom is at its periodic image nearest the defect, so a bond may cross the cell's edge. An IAO charge is an atom's charge in our DFT code's intrinsic atomic orbitals.", "band_edges_eV": {"HSE06": {"Al₀.₂₅Ga₀.₇₅N": {"valence": 0.0, "conduction": 3.72}, "amorphous SiO₂": {"valence": -0.88, "conduction": 6.59}}, "HISS": {"Al₀.₂₅Ga₀.₇₅N": {"valence": 0.0, "conduction": 4.6}, "amorphous SiO₂": {"valence": -1.09, "conduction": 7.45}}, "TASK": {"Al₀.₂₅Ga₀.₇₅N": {"valence": 0.0, "conduction": 3.68}, "amorphous SiO₂": {"valence": -0.72, "conduction": 7.78}}, "r²SCAN": {"Al₀.₂₅Ga₀.₇₅N": {"valence": 0.0, "conduction": 2.9}, "amorphous SiO₂": {"valence": -0.59, "conduction": 5.77}}, "G₀W₀ from HSE06, in the bulk crystal, on HSE06's scale, with no like correction to the defect's levels": {"known_error": "G₀W₀'s edges aren't shown to be better than the hybrids'. It has no vertex terms or vibrations, its gap of Si is 1.41 eV, or 26% over the 1.12 measured at room temperature, and a start from r²SCAN made seven crystals' gaps 6 to 15% narrower.", "Al₀.₂₅Ga₀.₇₅N": {"valence": -0.83, "conduction": 3.65}}}, "reaction_energy_at_mid-gap_eV": {"exchanging atoms with O₂ molecules and N₂ molecules": {"HSE06": -4.38, "HISS": -4.44, "r²SCAN": -4.3}}, "effect on the gap of Al₀.₂₅Ga₀.₇₅N": {"bare, it has a deep level in the gap, with a charge that has rebonded; with the passivant, it is neutral across the gap": ["HSE06", "HISS"], "bare, it has a deep level in the gap; with the passivant, it is neutral across the gap": ["r²SCAN"]}, "lowest_held_charges_as_the_Fermi_level_rises_through_that_gap": {"bare": {"HSE06": ["+1", "0", "−1"], "HISS": ["+1", "0", "−1"], "TASK": ["+1", "0", "−1"], "r²SCAN": ["0", "−1"]}, "passivated": {"HSE06": ["0"], "HISS": ["0"], "r²SCAN": ["0"]}}, "charge_transition_levels_eV": {"bare": {"+1/0": {"HSE06": 1.69, "HISS": 1.91, "TASK": 0.99, "r²SCAN": -0.63}, "0/−1": {"HSE06": 1.99, "HISS": 2.4, "TASK": 1.55, "r²SCAN": 1.49}}, "passivated": "No deep level was found."}, "agreement_of_the_functionals": {"all_give_the_reaction_with_the_elements_one_sign": true, "all_give_one_effect_on_the_gap": false}, "bare_at_mid-gap_in_HSE06": [{"charge": "0", "net_spin_moment_mu_B": 1, "atoms": [{"atom": "N4", "bonds_angstrom": {"Ga17": 1.903, "Ga20": 1.904, "Ga18": 1.909}, "bond_angles_degrees": [115.4, 117.6, 120.8], "iao_charge": -0.58, "iao_charge_in_the_clean_stack": -0.83}], "largest_move_of_a_host_atom_angstrom": {"within 5 Å": 0.17, "beyond": 0.1}, "hirshfeld_spins": {"N4": 0.74}, "hyperfine_couplings_MHz": [{"atom": "N4", "isotope": "N-14", "isotropic": 36.3, "principal_values": [-3.8, -3.7, 116.5]}, {"atom": "Ga18", "isotope": "Ga-69", "isotropic": -106.7, "principal_values": [-108.6, -107.6, -103.7]}, {"atom": "Ga20", "isotope": "Ga-69", "isotropic": -99.8, "principal_values": [-102.0, -100.5, -96.9]}, {"atom": "N33", "isotope": "N-14", "isotropic": 5.5, "principal_values": [3.1, 3.2, 10.1]}], "localised_orbitals": [{"eV": 2.59, "spin": "down", "filling": 0.0, "share_on_the_near_atoms": 0.93, "largest_shares": {"N4": 0.68}}], "included_correction_for_periodic_images_eV": 0.0}], "passivated_in_HSE06": [{"charge": "0", "net_spin_moment_mu_B": 0, "atoms": [{"atom": "O267", "bonds_angstrom": {"Ga20": 1.875, "Ga18": 1.877, "Ga17": 1.884}, "bond_angles_degrees": [115.1, 118.1, 120.2], "iao_charge": -0.74}], "new_bonds_angstrom": {"Ga17–O267": 1.88, "Ga18–O267": 1.88, "Ga20–O267": 1.87}, "largest_move_of_a_host_atom_angstrom": {"within 5 Å": 0.17, "beyond": 0.1}, "included_correction_for_periodic_images_eV": 0.0, "near_atoms_angstrom": {"O267": [0.0, 0.0, 0.0], "Ga20": [1.78, 0.48, 0.36], "Ga18": [-1.34, 1.28, 0.31], "Ga17": [-0.39, -1.84, 0.17], "O213": [-0.87, -1.33, -2.17], "Ga49": [-0.01, -0.04, 2.8], "N32": [-0.4, -1.84, 2.16], "N33": [-1.33, 1.31, 2.24], "N35": [1.79, 0.52, 2.28], "O171": [1.48, -0.11, -2.65], "N8": [2.1, 2.19, -0.37], "N5": [-0.82, 3.0, -0.41], "N2": [-3.08, 0.69, -0.27], "N7": [3.08, -0.79, -0.25], "N1": [-2.26, -2.28, -0.22], "N12": [0.94, -3.09, -0.52], "H175": [-3.05, 0.66, -1.29]}}], "charges_tried_and_not_held_with_the_passivant": {"HSE06": {"+2": "the charge or a change of bonds went elsewhere in the stack", "+1": "an electron lay in the stack's own empty states, wholly or in part"}, "r²SCAN": {"+2": "a hole lay in the stack's own filled states, wholly or in part", "+1": "a hole lay in the stack's own filled states, wholly or in part"}}, "run_times": ["r²SCAN relaxation in our DFT code, 15 runs (265 to 266 atoms): 43 to 1,190 s each on 16 vCPUs (AMD EPYC, AMD EPYC 9R45, Intel Xeon, Intel Xeon 6975P-C).", "search of the defect's forms with the learned potential PET-MAD, 2 runs (265 atoms): 158 to 242 s each on 16 vCPUs (AMD EPYC).", "r²SCAN single point with a search for lower states in our DFT code, 7 runs (265 to 266 atoms): 146 to 1,062 s each on 16 vCPUs (AMD EPYC, Intel Xeon).", "r²SCAN rough single points on the proposed forms in our DFT code, 3 runs (265 atoms): 78 to 165 s each on 16 vCPUs (AMD EPYC, Intel Xeon).", "HSE06 relaxation in our DFT code (266 atoms): 25 s on one H100.", "HSE06 single point with a search for lower states in our DFT code, 4 runs (265 to 266 atoms): 33 to 41 s each on one H200.", "HSE06 relaxation in our DFT code, 4 runs (265 atoms): 680 to 1,455 s each on 16 vCPUs (AMD EPYC, Intel Xeon, Intel Xeon 6975P-C).", "HSE06 relaxation in our DFT code, 2 runs (265 atoms): 589 to 4,351 s each on 32 vCPUs (Intel Xeon).", "HISS single point with a search for lower states in our DFT code, 3 runs (265 atoms): 50 to 51 s each on one H200.", "HISS single point with a search for lower states in our DFT code, 2 runs (265 to 266 atoms): 54 to 73 s each on one H100.", "TASK single point with a search for lower states in our DFT code, 4 runs (265 to 266 atoms): 122 to 303 s each on 16 vCPUs (AMD EPYC, Intel Xeon).", "HSE06 single point with a search for lower states in our DFT code (265 atoms): 853 s on 32 vCPUs (AMD EPYC)."]}